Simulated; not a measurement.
{"formula": "EuBiO2F", "space_group": "P2_1/m", "property": "Mössbauer parameters", "of": {"nucleus": "151Eu"}, "method": {"name": "r²SCAN", "program": "dft", "known_error": "In our tests its isomer shifts missed 26 measured ones by 1.3 mm/s on average, of a range of 14."}, "notes": ["The parameters are for atoms at rest. Velocities are for the γ ray of 21.54 keV. The coupling is eQVzz, for the ground level's tabulated quadrupole moment Q of +903 mb (Stone, IAEA, INDC(NDS)-0833, 2021).", "The isomer shift is against EuF₃, from the density at the nucleus by a straight line that is fitted to the measured shifts of 26 sites. It spreads the shifts of Eu(II) about half as widely again as they are measured. For Eu(III) it has held only in oxides and a fluoride. Beside Cl and Br, r²SCAN left that ion partly divalent, and its shift 4 mm/s too low. We haven't compared this nucleus's calculated couplings with measured ones.", "Spin–orbit coupling is left out, which can move the gradients at and beside Eu and Bi. In our tests it moved some heavy elements' by next to nothing, and Bi's in Bi₂Se₃ by over half.", "The gradients are those of the magnetic state, whose order, uneven filling of the orbitals or slight distortion can give a site a gradient or an asymmetry that the structure's symmetry forbids.", "In a metal, Eu that is really trivalent or of intermediate valence can come out too nearly divalent, with a shift that is several mm/s too low.", "The remaining notes are on the crystal's structure and ground state.", "r²SCAN puts Eu's filled 4f levels too high, which narrows the gap of a compound of divalent Eu or closes it, and its volume can be 5% too small.", "Without a U, r²SCAN can turn an insulating oxide or halide with moments into a metal.", "r²SCAN can choose the wrong magnetic order in a metal."], "caution": "The crystal's structure or ground state is in some doubt; see the notes after the results.", "structure": {"cell": {"a": 6.603, "b": 3.95, "c": 8.384, "beta": 122.05}, "sites": [["Eu", "2e", 0.2109, 0.25, 0.4603], ["Bi", "2e", 0.204, 0.25, 0.9525], ["O", "2e", 0.0513, 0.25, 0.6574], ["O", "2e", 0.9775, 0.25, 0.1083], ["F", "2e", 0.5272, 0.25, 0.3889]], "relaxed_in": "r²SCAN", "starting_structure": "a calculated one from the Open Quantum Materials Database"}, "values": {"sites": {"Eu": {"isomer_shift_mm_per_s": -8.3, "quadrupole_coupling_mm_per_s": null}}}, "ground_state": {"method": "r²SCAN", "program": "dft", "energy_above_hull_meV_per_atom": 95, "magnetic_order": "ferromagnetic", "kind_of_order_is_decided_in_this_method": false}, "notes_on_the_results": {"notes": ["At Eu the calculation gives a quadrupole coupling eQVzz of +9.69 mm/s, from Vzz = +7.71 at 75° to its shortest bond (to O) and η = 0.39, with Vzz in 10²¹ V/m².", "No quadrupole coupling is given as a value, since the f shell isn't half full, and this calculation can't be relied on for which of its orbitals are filled.", "No hyperfine field is given, since in our tests at Eu and Gd its contact part was 3 to 8 times the whole measured field.", "The remaining notes are on the crystal's structure and ground state.", "The magnetic order is undecided, since the lowest states are too close to rank with confidence."]}, "run_times": {"this_property": ["r²SCAN single point with electric field gradients, 2 runs (10 atoms, spin-polarised): 2.1 min (1,008 k-points) and 6.0 min (2,156 k-points) on 16 vCPUs (Intel Xeon)."]}}